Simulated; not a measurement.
{"formula": "Bi2Te2O5(TeO3)2", "space_group": "P2_1/c", "property": "point defect", "of": {"defect": "Sb on Te's site", "site": ["Te", "4e", 0.1827, 0.6431, 0.0722]}, "method": {"name": "HSE06 supercell at one k-point, with the atoms held where r²SCAN left them after a search in PBEsol, and corrected for its size", "program": "VASP 6.6.1, with our DFT code for the band gap and the permittivities, and pydefect 0.10.1 for the correction", "known_error": "Twenty donors' levels were 0.13 eV from measured ones on average, but the eight deeper than 0.1 eV were 0.3 off and the worst 1.2."}, "notes": ["Only the nearest neighbours are listed, so longer bonds may be left out.", "In such a compound of Bi, HSE06's gap may be too wide as well as too narrow, and the levels' depths err with it.", "The remaining notes are on the crystal's structure and ground state.", "Without spin–orbit coupling, the gap in r²SCAN of a compound of Pb, Bi or Po can be far wider than the real one, as it is in PbTe and Bi₂Te₃.", "With spin–orbit coupling a gap in r²SCAN is usually too narrow, so it needn't be nearer the real one than the gap without."], "caution": "The crystal's structure or ground state is in some doubt; see the notes after the results.", "values": {"host_band_gap_eV": 4.07, "stable_charges": [1, -1], "transition_levels": [{"charges": "+1/-1", "above_valence_band_eV": 1.73, "below_conduction_band_eV": 2.33}]}, "structure": {"cell": {"a": 7.019, "b": 8.015, "c": 19.64, "beta": 105.76}, "sites": [["Bi", "4e", 0.143, 0.1183, 0.0778], ["Bi", "4e", 0.347, 0.6106, 0.915], ["Te", "4e", 0.0351, 0.1643, 0.2542], ["Te", "4e", 0.1827, 0.6431, 0.0722], ["Te", "4e", 0.3395, 0.1197, 0.926], ["Te", "4e", 0.4874, 0.0846, 0.7424], ["O", "4e", 0.0571, 0.6762, 0.9702], ["O", "4e", 0.0637, 0.6466, 0.3444], ["O", "4e", 0.0991, 0.0717, 0.958], ["O", "4e", 0.2062, 0.5226, 0.7666], ["O", "4e", 0.2077, 0.154, 0.7493], ["O", "4e", 0.2439, 0.169, 0.3925], ["O", "4e", 0.321, 0.6544, 0.5836], ["O", "4e", 0.3673, 0.519, 0.0373], ["O", "4e", 0.3856, 0.6033, 0.1885], ["O", "4e", 0.4616, 0.1724, 0.0218], ["O", "4e", 0.4765, 0.224, 0.6649]], "relaxed_in": "r²SCAN", "starting_structure": "a measured one from the Crystallography Open Database"}, "ground_state": {"method": "r²SCAN", "program": "our DFT code", "energy_above_hull_meV_per_atom": 0, "magnetic_order": "none"}, "notes_on_the_results": {"notes": ["Charges from +1 to −1 were calculated, in a supercell of 136 atoms whose images lie 10.7 Å apart. There, at one mean-value k-point, away from Γ, VASP relaxed nine defect structures with PBEsol, and then, with r²SCAN, the best at each charge that the defect held. A relaxation stops, often at its first step in the second functional, once it is predicted to gain under 4 meV more in the first or 8 meV in the second, and that gain is counted. One that runs out of steps may have up to 50 meV left. The size correction (after Kumagai and Oba) uses a static permittivity of 25 to 30 by axis. Of three sites it is on the one that is lowest at a charge of −1, by 0.00 and 0.07 eV in PBEsol. Its other charges were started only there, and on another site its levels may differ. Of the four sites that Te has, only three were calculated.", "VASP then ran HSE06 on four of the defect's structures and on the perfect cell, with the atoms held. Those are the states that were stable in r²SCAN or might become so, and the hybrid hasn't tested any other charge. The valence-band top is the perfect cell's highest level, moved by r²SCAN's step from its k-point to the true top, and the gap of 4.1 eV is HSE06's by our DFT code. These values leave out spin–orbit coupling, which narrows the ground state's gap by 0.27 eV.", "As the Fermi level rises through the gap, the defect's charge goes from +1 to −1. (+1/−1) lies 1.73 eV above the valence-band top and 2.33 eV below the conduction-band bottom. It takes more than one electron at once (negative U), and there the charge 0 lies 0.63 eV higher.", "Counting from the valence-band top, the study from r²SCAN's energies, in the same gap, has (+1/−1) at 1.72 eV.", "At a charge of −1, it has 3 O at 1.98 to 2.07 Å, where Te had 3 O at 1.87 to 1.97 Å. At a charge of +1, it has 6 O at 1.94 to 2.17 Å, where Te had 3 O at 1.87 to 1.97 Å, and lies 0.4 Å off the site, and 3 O atoms have moved 0.7 to 0.9 Å off their sites.", "The remaining notes are on the crystal's structure and ground state.", "The ground state's band edges weren't searched for again with spin–orbit coupling, so its gap with that may be too wide."]}, "run_times": {"this_property": ["Our DFT code, r²SCAN single point (68 atoms, 12 k-points): 15 s on 16 vCPUs (AMD EPYC).", "Our DFT code, HSE06 single point with band energies (68 atoms, 4 k-points, bands at 3 k-points): 6.6 min on 32 vCPUs (AMD EPYC).", "Our DFT code, r²SCAN single point with band energies (68 atoms, 24 k-points, bands at 4 k-points): 29 s on 16 vCPUs (AMD EPYC).", "Our DFT code, r²SCAN DFPT Γ-point phonons, permittivity and Born charges with their ground state (68 atoms, 12 k-points, further k-points of its own for the field's response): 11 min on 16 vCPUs (AMD EPYC).", "Our DFT code, r²SCAN DFPT Γ-point phonons with their ground state (68 atoms, 40 k-points): 42 min on 16 vCPUs (AMD EPYC).", "pydefect, finite-size charge corrections, 20 runs: 2 to 10 s each on 4 vCPUs, summing to 81 s.", "Its runs, timed or not, include those on the perfect crystal, and the semilocal search for the defect's structures."]}}